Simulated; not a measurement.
{"formula": "Na3TbDy2O6", "space_group": "C2/m", "property": "effective masses", "method": {"name": "r²SCAN without spin–orbit coupling or phonons, as the bare bands' conductivity masses, averaged over each edge's carriers at 300 K", "program": "Our DFT code and BoltzTraP2 26.3.1", "known_error": "We have no test with 4f electrons in the core, and in our tests against HSE06 with spin–orbit coupling, r²SCAN's mean masses were 8% off for the electrons of 12 semiconductors and 13% off for the holes of nine, which were mostly too light."}, "notes": ["A carrier's mass is the harmonic mean over directions.", "The distance to the next band is the least at one k-point, among the states within 0.1 eV of the edge.", "Real 4f levels, which are left out, can lie within the gap, and then take the place of a band edge.", "The remaining notes are on the crystal's structure and ground state.", "Tb and Dy are calculated as trivalent, with their 4f electrons held in the core, so those moments and levels are left out. Their PAW files are pslibrary's, regenerated with an added f projector that was set by agreement with VASP.", "Tb's filled 4f level can really lie above the anions' bands, and narrow the gap greatly.", "The gap in r²SCAN is usually too narrow, unless a real 4f level lies inside it."], "structure": {"cell": {"a": 5.904, "b": 10.226, "c": 5.841, "beta": 109.69}, "sites": [["Na", "2a", 0, 0, 0], ["Na", "4g", 0, 0.3327, 0], ["Tb", "2d", 0, 0.5, 0.5], ["Dy", "4h", 0, 0.1667, 0.5], ["O", "4i", 0.2361, 0, 0.7134], ["O", "8j", 0.2386, 0.3325, 0.7132]], "relaxed_in": "r²SCAN", "starting_structure": "a calculated one from the Alexandria database"}, "values": {"electron_mass_mₑ": 0.44, "electron_masses_by_direction_mₑ": {"along b": 0.42, "along a": 0.42, "normal to the ab plane": 0.47}, "electron_density_of_states_mass_mₑ": 0.44, "effective_density_of_conduction_states_at_300_K_per_cm3": 7.2e+18, "conduction_bottom_at": "Γ", "distance_to_the_next_conduction_band_eV": 1.39, "hole_mass_mₑ": 3.0, "hole_masses_by_direction_mₑ": {"along b": 2.6, "along a": 2.6, "normal to the ab plane": 4.3}, "hole_density_of_states_mass_mₑ": 9.0, "effective_density_of_valence_states_at_300_K_per_cm3": 6.7e+20, "valence_top_at": "Γ", "distance_to_the_next_valence_band_eV": 0.0}, "ground_state": {"method": "r²SCAN", "program": "our DFT code", "energy_above_hull_meV_per_atom": 12, "magnetic_order_without_4f_moments": "none"}, "notes_on_the_results": {"notes": ["Two bands meet at the valence top, to within 5 meV."]}, "run_times": {"this_property": ["Our DFT code, r²SCAN single point with band energies (12 atoms, 4×4×4 k-mesh, bands at 94 k-points): 29 s on 4 vCPUs (Intel Xeon).", "Our DFT code, r²SCAN single point with band energies, 4 runs (12 atoms, 4×4×4 k-mesh): from 9 s (bands at 320 k-points) to 14 s (bands at 262 k-points) on 16 vCPUs (Intel Xeon), summing to 42 s.", "BoltzTraP2, band interpolation and Boltzmann transport (12 atoms, 8 bands, 620 irreducible k-points): 8 s on 4 vCPUs (AMD EPYC).", "Together these used 14 vCPU-minutes."]}}